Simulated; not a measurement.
{"material": "amorphous Si₆₆Al₁₆La₉Mg₉ oxynitride with 26% N", "family": "silicate glasses and oxynitrides", "design": {"base": "Si", "second": "La", "second_percent": 9, "third": "Mg", "third_percent": 9, "fourth": "Al", "fourth_percent": 16, "nitrogen": 26}, "nominal_atomic_percent": {"Al": 6.2, "La": 3.49, "Mg": 3.49, "N": 15.92, "O": 45.31, "Si": 25.58}, "method": "One cell of this glass, which learned potentials quenched from the melt and DFT then relaxed. One cell's values scatter about the glass's. Springs kept the hot anions from pairing. So fast a quench leaves more disorder than a real glass has, and the composition may really crystallise or unmix. VASP then calculated the cells in r²SCAN+rVV10 at one k-point, without spin. A cell counts as relaxed if no force is over 0.15 eV/Å. A learned potential proposes how the ions follow a strain or a field, and directions in which it slides are pinned. That can leave one cell's modulus a fifth too high. The moduli are Voigt's averages, an upper bound. Neighbours are counted within 1.32 times the cation's usual distance to its three nearest anions, and their means are over the cations. The mean bond length averages each kind of bond's median. The formation energy is from the elements' crystals and molecules, whose runs had their own cutoff and k-meshes, with no correction. The electrons' responses are plain r²SCAN's. The spectrum is of independent electrons on a finer mesh, with the empty bands raised by HSE06's shift. Tauc's line is fitted where α is 30,000 to 200,000 per cm, and no gap is given where it ends well below the cells' lowest transitions. The index is at 633 nm, from ε∞ in a finite field, with that spectrum's dispersion.", "check_against_measurements": {"summary": "Against measurements on dense films and bulk glasses of oxides and oxynitrides, this method's mean error, and its root-mean-square error in a change, were: density 1% low and 5% (45 cases); Young's modulus 18% low and 21% (29 cases); index 1% high and 3% (34 cases); dielectric constant κ 3% low and 37% (76 cases); Tauc gap 13% low and 23% (31 cases, and 1 with no value). Over amorphous materials of all sorts, they were 1% high and 2% for 50 bond lengths, and 1% high and 13% for 53 coordination numbers. No formation energy or thermal conductivity was compared.", "properties": {"density": {"bar": "met", "least_change_taken_as_resolved": "12%"}, "Young's modulus": {"bar": "missed, with an error in a change of 21% (23% among films), against a bar of 11% and 64% for predicting no change", "least_change_taken_as_resolved": "26%"}, "refractive index": {"bar": "missed, with an error in a change of 4.1% among films, against a bar of 3.5% and 19% for predicting no change", "least_change_taken_as_resolved": "7%"}, "dielectric constant κ": {"bar": "missed, with an error in a change of 37% (45% among films), against a bar of 15% and 90% for predicting no change", "least_change_taken_as_resolved": "57%"}, "Tauc gap": {"bar": "missed, with an error in a change of 23%, against a bar of 9% and 39% for predicting no change", "least_change_taken_as_resolved": "26%"}, "mean bond length": {"bar": "missed, with an error in a change of 2.7% among films, against a bar of 2% and 22% for predicting no change", "least_change_taken_as_resolved": "4%"}, "mean coordination number": {"bar": "missed, with an error in a change of 13% (15% among films), against a bar of 10% and 69% for predicting no change", "least_change_taken_as_resolved": "17%"}}}, "atoms_in_the_cell": {"Al": 6, "La": 3, "Mg": 4, "N": 17, "O": 46, "Si": 27}, "density_g_per_cm3": 3.114, "youngs_modulus_gpa": 117.038, "mean_coordination": 4.3, "mean_bond_length_angstrom": 1.855, "formation_energy_ev_per_atom": -2.495, "bulk_modulus_gpa": 91.6, "shear_modulus_gpa": 45.467, "failures": [], "structure_from_the_learned_potential": {"cubic_cell_side_angstrom": 10.875, "positions_angstrom": {"Al": [[9.835, 4.589, 1.429], [5.167, 10.52, 5.484], [2.707, 5.392, 7.243], [5.466, 5.005, 0.974], [4.377, 2.272, 7.791], [9.483, 7.026, 6.033]], "La": [[8.997, 8.458, 0.753], [1.43, 10.086, 1.545], [9.853, 1.564, 10.683]], "Mg": [[6.304, 0.521, 8.147], [5.643, 4.498, 7.174], [3.739, 7.758, 4.727], [5.138, 0.422, 0.679]], "N": [[3.649, 1.904, 9.517], [6.129, 2.735, 8.091], [2.596, 7.912, 0.636], [2.902, 6.568, 8.813], [9.095, 8.665, 5.064], [0.596, 3.838, 1.321], [7.498, 10.236, 6.927], [7.098, 5.787, 0.567], [6.085, 8.765, 5.03], [5.745, 3.342, 0.288], [2.655, 3.588, 3.136], [2.638, 0.736, 3.326], [8.752, 2.966, 1.666], [6.602, 4.25, 2.653], [8.377, 1.161, 8.772], [6.639, 1.211, 1.727], [2.43, 6.401, 3.855]], "O": [[9.591, 5.49, 10.823], [5.322, 8.149, 0.211], [4.696, 8.705, 8.474], [6.956, 6.991, 3.063], [9.625, 9.608, 8.696], [8.22, 3.547, 9.783], [7.102, 9.526, 2.515], [8.796, 3.017, 4.483], [10.384, 8.48, 2.519], [0.978, 9.613, 4.212], [8.58, 3.384, 7.139], [6.212, 0.408, 4.305], [4.899, 2.532, 3.786], [8.032, 5.835, 8.761], [0.673, 8.154, 9.74], [1.16, 3.193, 9.681], [7.711, 7.515, 6.806], [5.664, 6.362, 8.088], [5.89, 10.525, 9.906], [6.645, 4.026, 5.453], [8.719, 0.676, 3.314], [0.049, 2.144, 3.2], [1.35, 0.91, 10.849], [8.893, 5.46, 5.59], [0.076, 7.122, 4.841], [3.535, 9.742, 5.082], [4.631, 5.057, 4.36], [10.115, 0.395, 6.768], [4.179, 5.637, 1.885], [1.273, 1.106, 8.291], [9.898, 10.369, 0.664], [1.048, 9.476, 7.442], [0.332, 4.633, 3.909], [3.848, 10.052, 1.253], [4.73, 0.723, 6.867], [1.35, 5.314, 6.218], [3.75, 3.937, 7.296], [10.335, 7.307, 7.529], [1.195, 5.771, 10.544], [3.772, 6.82, 6.49], [9.098, 5.731, 2.518], [7.134, 8.234, 9.346], [1.713, 0.656, 5.862], [4.681, 8.19, 2.786], [3.842, 1.894, 1.334], [3.181, 4.122, 0.084]], "Si": [[10.865, 8.574, 8.312], [7.144, 0.282, 3.019], [1.953, 1.724, 9.598], [1.968, 7.137, 10.167], [6.219, 8.398, 3.376], [7.528, 5.704, 2.277], [5.708, 8.964, 9.741], [8.345, 3.989, 5.671], [4.043, 8.457, 1.216], [7.758, 2.706, 8.394], [7.609, 8.962, 5.847], [6.952, 2.83, 1.499], [3.396, 5.199, 3.24], [4.16, 2.826, 0.001], [0.975, 3.497, 2.935], [2.242, 10.661, 4.614], [9.289, 2.196, 3.19], [3.509, 2.1, 2.973], [5.718, 3.898, 4.086], [10.509, 8.592, 4.122], [7.162, 7.049, 8.241], [1.547, 4.268, 10.874], [8.162, 5.138, 10.22], [8.878, 10.787, 7.738], [1.119, 5.832, 4.707], [0.807, 0.173, 7.079], [4.19, 7.242, 7.999]]}}, "structure_relaxed_by_dft": {"cubic_cell_side_angstrom": 10.869, "positions_angstrom": {"Al": [[9.836, 4.578, 1.432], [5.17, 10.517, 5.478], [2.697, 5.395, 7.239], [5.467, 5.003, 0.967], [4.37, 2.276, 7.777], [9.464, 7.018, 6.011]], "La": [[9.21, 8.305, 0.636], [1.439, 10.11, 1.573], [9.821, 1.517, 10.672]], "Mg": [[6.294, 0.533, 8.138], [5.63, 4.503, 7.157], [3.76, 7.759, 4.733], [5.148, 0.42, 0.704]], "N": [[3.632, 1.901, 9.499], [6.118, 2.739, 8.083], [2.563, 7.935, 0.636], [2.882, 6.595, 8.802], [9.069, 8.65, 5.047], [0.61, 3.837, 1.326], [7.468, 10.209, 6.927], [7.104, 5.781, 0.559], [6.054, 8.753, 5.023], [5.745, 3.337, 0.296], [2.666, 3.602, 3.147], [2.642, 0.752, 3.351], [8.758, 2.965, 1.685], [6.61, 4.26, 2.645], [8.375, 1.159, 8.743], [6.664, 1.21, 1.73], [2.43, 6.423, 3.851]], "O": [[9.598, 5.47, 10.803], [5.29, 8.133, 0.191], [4.707, 8.717, 8.45], [6.924, 6.978, 3.077], [9.607, 9.591, 8.682], [8.207, 3.533, 9.781], [7.067, 9.519, 2.51], [8.777, 2.982, 4.489], [10.426, 8.473, 2.522], [0.962, 9.644, 4.246], [8.577, 3.394, 7.137], [6.239, 0.41, 4.318], [4.914, 2.541, 3.786], [8.021, 5.824, 8.749], [0.616, 8.121, 9.747], [1.153, 3.21, 9.659], [7.689, 7.492, 6.787], [5.647, 6.358, 8.098], [5.882, 10.533, 9.91], [6.65, 4.041, 5.445], [8.74, 0.651, 3.309], [0.06, 2.148, 3.217], [1.361, 0.968, 0.038], [8.902, 5.45, 5.557], [0.081, 7.14, 4.847], [3.532, 9.743, 5.089], [4.635, 5.072, 4.356], [10.098, 0.349, 6.73], [4.187, 5.648, 1.879], [1.168, 1.062, 8.365], [9.96, 10.315, 0.621], [1.056, 9.449, 7.452], [0.332, 4.648, 3.896], [3.858, 10.049, 1.269], [4.725, 0.735, 6.852], [1.341, 5.321, 6.213], [3.738, 3.938, 7.286], [10.301, 7.291, 7.518], [1.193, 5.772, 10.541], [3.778, 6.815, 6.484], [9.099, 5.763, 2.481], [7.133, 8.231, 9.336], [1.739, 0.663, 5.919], [4.656, 8.178, 2.782], [3.846, 1.896, 1.339], [3.179, 4.121, 0.081]], "Si": [[10.842, 8.557, 8.299], [7.155, 0.266, 3.016], [1.936, 1.732, 9.606], [1.957, 7.139, 10.165], [6.198, 8.394, 3.368], [7.521, 5.724, 2.27], [5.709, 8.969, 9.736], [8.346, 3.982, 5.66], [4.028, 8.448, 1.215], [7.749, 2.706, 8.382], [7.582, 8.948, 5.831], [6.955, 2.831, 1.507], [3.396, 5.221, 3.236], [4.16, 2.82, 10.862], [0.989, 3.5, 2.941], [2.245, 10.676, 4.644], [9.293, 2.179, 3.191], [3.517, 2.11, 2.98], [5.724, 3.915, 4.075], [10.499, 8.606, 4.129], [7.151, 7.043, 8.232], [1.544, 4.266, 10.867], [8.156, 5.125, 10.208], [8.855, 10.767, 7.715], [1.118, 5.847, 4.702], [0.79, 0.158, 7.096], [4.18, 7.253, 7.994]]}}, "run_times": ["melt and quench on the learned potential PET-MAD-S 1.6 (with VASP's single points, to correct its pressure), 6 runs (98 to 103 atoms): 2,810 to 8,972 s each on 4 vCPUs (AMD EPYC, Intel Xeon).", "r²SCAN+rVV10 relaxation in VASP, 6 runs (98 to 103 atoms): 260 to 1,306 s each on 16 vCPUs (AMD EPYC, Intel Xeon).", "r²SCAN response to a field in VASP, 4 runs (98 to 101 atoms): 1,227 to 3,564 s each on 16 vCPUs (AMD EPYC, Intel Xeon).", "r²SCAN+rVV10 force constants in VASP, 4 runs (98 to 101 atoms): 428 to 795 s each on 16 vCPUs (AMD EPYC, Intel Xeon).", "r²SCAN+rVV10 elastic constants in VASP, 6 runs (98 to 103 atoms): 665 to 1,796 s each on 16 vCPUs (AMD EPYC, Intel Xeon).", "HSE06 levels in VASP, 4 runs (98 to 101 atoms): 183 to 352 s each on 16 vCPUs (AMD EPYC).", "r²SCAN optical spectrum in VASP, 4 runs (98 to 101 atoms): 419 to 777 s each on 16 vCPUs (AMD EPYC, Intel Xeon)."]}